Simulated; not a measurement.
{"material": "amorphous SiO₂/largely crystalline HfO₂ with an oxide layer of Sc, at 3.6×10¹⁴ cations/cm²", "family": "thinner and thicker dipole layers between amorphous silica and largely crystalline hafnia", "design": {"dopant": "Sc", "codopant": null, "share": 50, "cations": 4}, "added_cations_1e14_per_cm2": {"Sc": 3.63}, "method": "Learned potentials made this structure. NEP89 quenched the two films, and PET-MAD relaxed them, and then, with every mass set to 25 u, melted the middle of the stack at 5000 K, held it at 3200 K for 4.5 ps, cooled it to 1400 K in 9 ps and then to 100 K, and relaxed it. r²SCAN at 500 eV (PAW, Γ point, dipole correction) then relaxed it for up to 12 steps, towards 0.12 eV/Å. Atoms tagged 0 stayed where the potentials put them, and those tagged 2 moved as one body. The undoped stacks' and crystalline oxides' values were calculated beforehand in the DFT code, with the same PAW files. A threshold shift is the vacuum step of a blank, which is the same stack with a layer of HfO₂, less this stack's. The blank's layer has as many cations as this one. What HSE06 adds to the blank is taken from a blank with eight. No cell was tested for whether bonds still join the silica to the hafnia.", "check_against_measurements": "At this dose the method failed its check. With La, Al and Y, mean shifts from the blank were 0.165 V off, where predicting no shift gives 0.166, though the three came out in the measured order. From the stack with no layer, which wasn't the check's zero, they were 0.05 V off. The measured values were interpolated or scaled from other doses, and the other elements and quantities are unchecked at this one. Measured with Sc alone, in other stacks: −0.05 V for a whole film of its oxide, with fixed charge taken out (Adachi et al., ECS Transactions 11(4), 157, 2007).", "limits": "There is no silicon channel, gate metal or fixed charge, and the layer was put at the interface by hand. The potentials have no explicit long-range electrostatics. PET-MAD's energies favour large dipoles more than r²SCAN's do, so it probably exaggerates differences between layers. The slab's free faces can set its gap. The melt's height is fixed by an assumed volume for each oxide, which the added thickness mostly repeats.", "note": "This is one small glass. Its step scatters from glass to glass by 0.6 to 1.2 V, depending on the layer, so only the mean of many is a prediction. A state's shares are as the DFT code divides it among the atoms, and another division would give other shares.", "zero_of_the_shifts": "The blank only adds HfO₂ to HfO₂, which should shift nothing, yet its vacuum step lies 0.21 ± 0.05 V from that of the stack with no layer, for an unknown cause. So the zero of these shifts is unsure by about that much, and those from the blank were mostly more negative than the measured ones. This layer's mean shift is negative from the blank and positive from the stack with no layer, so the calculation doesn't show which way it moves a threshold.", "threshold_shift_of_all_cells_V": {"mean": -0.007, "standard_error": 0.067, "cells": 128, "mean_from_the_stack_with_no_layer": 0.206}, "r2SCAN": {"vacuum_step_hafnia_less_silica_eV": 0.123, "slab_gap_eV": 3.623, "highest_filled_state_shares": {"O": 0.95, "Si": 0.0, "Hf": 0.05, "Sc": 0.0}, "lowest_empty_state_shares": {"O": 0.4, "Si": 0.08, "Hf": 0.02, "Sc": 0.51}, "threshold_shift_V": -1.666, "largest_force_left_eV_per_angstrom": 0.252, "dopants": {"Sc": {"effective_coordination_number": 4.81, "oxygen_bond_angstrom": 2.071, "share_of_its_oxygens_on_Si": 0.61, "share_of_its_oxygens_on_Hf": 0.61}}, "Si_O_Si_bridges": 40, "oxygens_on_one_Si": 15, "O_O_bonds": 0}, "structure_from_the_learned_potentials": {"cell_angstrom": [10.5, 10.5, 28.0], "elements": "O Si Si Si O O O Si O O O O O O O Si O O Si Si O O Si O O Si O O Si O Si O Si O Si O O O Si O O O O O Si Si O O O Si O O O O Si O O Si O O O O O Si O Si O Si Si Si O O O O O Hf O Hf O O Hf Hf Hf Hf Hf O O O Hf O O O O Hf O Hf O O O O O O O O O O O O O Hf O Hf Hf O Hf Hf O O O O Hf Hf O O O Hf O O Hf O Hf Hf Hf O O O Hf O O O O Hf O O O O Sc Sc O Sc O O O Sc", "tags": "1110101001101010110001001000111010000111111011110110101010000101001110101111211111112121212222212212122212221221222111112111222111222211221221211111111111", "positions_angstrom": [[0.826, 7.042, 14.85], [6.518, 9.201, 10.699], [3.123, 3.163, 15.248], [6.634, 8.382, 7.631], [6.202, 1.708, 13.158], [3.826, 2.789, 8.946], [7.942, 8.825, 11.393], [9.465, 2.589, 8.399], [0.504, 2.255, 7.935], [9.358, 6.218, 13.056], [1.801, 6.511, 9.979], [0.215, 10.23, 7.892], [5.443, 8.292, 11.568], [9.564, 5.928, 6.211], [6.086, 0.228, 11.041], [0.152, 10.073, 6.257], [0.853, 2.162, 12.126], [7.112, 2.874, 10.816], [8.408, 1.641, 5.962], [4.251, 2.934, 7.406], [5.741, 6.997, 7.633], [4.346, 10.268, 12.971], [5.97, 5.375, 7.554], [7.142, 5.053, 6.49], [7.616, 5.399, 11.221], [5.689, 0.572, 6.224], [8.088, 7.968, 7.088], [10.138, 7.206, 8.522], [0.116, 1.405, 10.951], [1.915, 5.892, 12.615], [6.546, 4.325, 10.528], [8.391, 1.663, 7.597], [3.839, 3.256, 10.516], [6.766, 9.087, 9.073], [2.854, 0.858, 6.27], [1.548, 0.157, 5.598], [4.211, 0.313, 5.554], [1.279, 0.718, 10.09], [0.244, 6.96, 9.959], [9.111, 3.662, 12.618], [4.953, 4.365, 10.956], [7.777, 10.411, 15.77], [2.379, 3.986, 10.71], [4.683, 4.481, 7.107], [9.879, 7.24, 14.161], [4.98, 8.728, 13.097], [6.332, 8.829, 14.029], [9.602, 2.275, 10.009], [3.076, 2.492, 6.345], [9.033, 5.103, 11.967], [10.343, 5.48, 10.825], [6.43, 4.784, 8.99], [10.436, 8.25, 10.858], [9.149, 4.119, 8.002], [6.501, 9.433, 15.539], [2.651, 0.53, 7.88], [3.828, 7.976, 13.928], [9.586, 7.378, 6.988], [9.504, 0.503, 5.563], [8.792, 3.213, 5.563], [6.974, 1.133, 5.373], [4.04, 1.943, 11.453], [6.045, 9.573, 6.718], [5.145, 1.002, 12.189], [5.433, 1.809, 7.26], [8.686, 4.574, 6.508], [9.864, 8.755, 13.329], [9.455, 9.124, 11.793], [1.729, 5.372, 11.174], [1.196, 0.878, 8.514], [9.611, 0.251, 11.573], [10.424, 8.464, 6.091], [8.252, 2.812, 18.964], [4.798, 2.834, 18.888], [1.222, 0.204, 18.809], [0.536, 1.749, 14.007], [10.069, 1.441, 20.812], [3.22, 4.572, 18.507], [8.3, 5.388, 18.845], [9.206, 1.257, 14.113], [4.772, 1.647, 17.121], [10.075, 4.449, 18.543], [10.007, 9.601, 18.564], [6.41, 9.244, 18.587], [6.569, 5.22, 22.2], [8.729, 7.604, 15.213], [4.82, 9.172, 22.565], [2.741, 5.877, 16.508], [4.821, 7.804, 21.094], [1.49, 2.811, 15.401], [3.065, 3.969, 20.614], [6.569, 6.687, 20.806], [10.072, 3.969, 20.617], [10.069, 5.218, 22.203], [3.067, 1.44, 20.809], [8.357, 1.698, 17.292], [4.816, 3.922, 22.565], [1.322, 9.168, 22.566], [6.665, 8.312, 16.742], [10.068, 6.688, 20.81], [6.577, 2.544, 16.894], [1.321, 3.922, 22.577], [1.318, 1.111, 22.627], [8.319, 1.115, 22.626], [4.975, 0.176, 18.503], [8.315, 6.366, 22.624], [6.576, 3.967, 20.617], [4.82, 1.113, 22.619], [4.724, 8.212, 18.986], [4.82, 2.554, 21.093], [6.576, 9.217, 20.611], [1.202, 1.749, 17.421], [1.318, 7.803, 21.091], [1.318, 6.365, 22.624], [8.32, 7.805, 21.092], [1.251, 7.012, 17.167], [3.407, 3.301, 16.886], [10.024, 5.87, 17.019], [10.219, 8.556, 16.924], [1.364, 8.148, 18.938], [10.069, 10.465, 22.197], [3.036, 9.512, 18.48], [10.104, 0.565, 16.874], [3.421, 4.37, 14.294], [3.071, 6.689, 20.81], [6.571, 10.468, 22.196], [10.071, 9.218, 20.61], [8.143, 0.113, 18.525], [6.556, 4.276, 18.415], [8.274, 8.067, 18.89], [1.318, 2.556, 21.101], [8.321, 2.558, 21.098], [3.068, 10.465, 22.196], [8.324, 3.923, 22.575], [9.963, 3.004, 17.111], [1.229, 0.025, 14.608], [3.068, 5.217, 22.201], [6.573, 1.439, 20.806], [1.374, 2.957, 18.941], [4.821, 6.365, 22.627], [8.322, 9.172, 22.567], [8.198, 6.757, 17.154], [3.068, 9.217, 20.609], [2.898, 0.644, 17.052], [2.664, 8.653, 16.679], [3.895, 1.769, 15.008], [7.951, 2.018, 12.421], [9.656, 9.772, 15.319], [5.165, 10.269, 15.907], [2.759, 6.242, 14.463], [1.382, 5.506, 18.688], [6.931, 5.363, 16.761], [4.923, 5.417, 18.694], [3.178, 10.044, 15.221]]}, "structure_after_r2SCAN": {"cell_angstrom": [10.5, 10.5, 28.0], "elements": "O Si Si Si O O O Si O O O O O O O Si O O Si Si O O Si O O Si O O Si O Si O Si O Si O O O Si O O O O O Si Si O O O Si O O O O Si O O Si O O O O O Si O Si O Si Si Si O O O O O Hf O Hf O O Hf Hf Hf Hf Hf O O O Hf O O O O Hf O Hf O O O O O O O O O O O O O Hf O Hf Hf O Hf Hf O O O O Hf Hf O O O Hf O O Hf O Hf Hf Hf O O O Hf O O O O Hf O O O O Sc Sc O Sc O O O Sc", "tags": "1110101001101010110001001000111010000111111011110110101010000101001110101111211111112121212222212212122212221221222111112111222111222211221221211111111111", "positions_angstrom": [[0.426, 7.332, 14.87], [6.29, 9.32, 10.654], [2.66, 3.585, 15.222], [6.634, 8.382, 7.631], [5.864, 1.678, 13.073], [3.826, 2.789, 8.946], [7.667, 9.128, 11.491], [9.465, 2.589, 8.399], [0.504, 2.255, 7.935], [9.104, 6.412, 13.07], [1.641, 6.698, 10.223], [0.215, 10.23, 7.892], [5.219, 8.398, 11.496], [9.564, 5.928, 6.211], [5.717, 0.33, 10.844], [0.152, 10.073, 6.257], [0.771, 2.284, 12.09], [6.982, 2.934, 10.807], [8.408, 1.641, 5.962], [4.251, 2.934, 7.406], [5.741, 6.997, 7.633], [3.924, 10.355, 12.762], [5.97, 5.375, 7.554], [7.142, 5.053, 6.49], [7.451, 5.44, 11.296], [5.689, 0.572, 6.224], [8.088, 7.968, 7.088], [10.138, 7.206, 8.522], [0.054, 1.476, 10.943], [1.512, 5.699, 12.77], [6.427, 4.387, 10.54], [8.391, 1.663, 7.597], [3.69, 3.387, 10.465], [6.766, 9.087, 9.073], [2.854, 0.858, 6.27], [1.548, 0.157, 5.598], [4.211, 0.313, 5.554], [1.214, 0.752, 10.095], [0.076, 7.048, 10.033], [9.046, 3.768, 12.694], [4.828, 4.467, 10.903], [7.289, 10.804, 15.662], [2.244, 4.156, 10.596], [4.683, 4.481, 7.107], [9.476, 7.504, 14.194], [4.608, 8.848, 12.986], [5.854, 9.129, 14.01], [9.558, 2.356, 9.998], [3.076, 2.492, 6.345], [8.88, 5.22, 12.038], [10.142, 5.563, 10.846], [6.43, 4.784, 8.99], [10.086, 8.328, 10.846], [9.149, 4.119, 8.002], [5.995, 9.847, 15.472], [2.651, 0.53, 7.88], [3.475, 7.973, 13.662], [9.586, 7.378, 6.988], [9.504, 0.503, 5.563], [8.792, 3.213, 5.563], [6.974, 1.133, 5.373], [3.756, 2.099, 11.423], [6.045, 9.573, 6.718], [4.806, 1.047, 12.053], [5.433, 1.809, 7.26], [8.686, 4.574, 6.508], [9.587, 8.985, 13.34], [9.215, 9.294, 11.797], [1.516, 5.423, 11.26], [1.196, 0.878, 8.514], [9.508, 0.375, 11.543], [10.424, 8.464, 6.091], [7.735, 3.342, 18.876], [4.264, 3.345, 18.824], [0.658, 0.729, 18.741], [0.009, 2.361, 13.887], [9.499, 2.0, 20.752], [2.653, 5.07, 18.429], [7.739, 5.905, 18.781], [8.774, 1.5, 14.016], [4.258, 2.114, 17.129], [9.513, 4.92, 18.478], [9.455, 10.084, 18.48], [5.878, 9.737, 18.527], [5.999, 5.779, 22.141], [8.243, 7.867, 15.124], [4.25, 9.731, 22.505], [2.244, 6.266, 16.58], [4.25, 8.363, 21.035], [1.008, 3.449, 15.195], [2.495, 4.529, 20.555], [5.999, 7.247, 20.746], [9.502, 4.528, 20.558], [9.498, 5.778, 22.144], [2.497, 1.999, 20.75], [7.823, 2.186, 17.229], [4.246, 4.482, 22.506], [0.752, 9.728, 22.507], [6.162, 8.754, 16.7], [9.498, 7.247, 20.75], [6.038, 2.996, 16.814], [0.751, 4.481, 22.518], [0.748, 1.67, 22.567], [7.749, 1.674, 22.566], [4.455, 0.674, 18.475], [7.745, 6.926, 22.564], [6.006, 4.526, 20.558], [4.25, 1.672, 22.559], [4.165, 8.727, 18.914], [4.25, 3.113, 21.034], [6.006, 9.776, 20.552], [0.682, 2.234, 17.368], [0.748, 8.362, 21.032], [0.748, 6.924, 22.565], [7.75, 8.365, 21.033], [0.723, 7.455, 17.142], [2.751, 3.635, 16.89], [9.498, 6.324, 16.974], [9.681, 9.002, 16.841], [0.8, 8.674, 18.87], [9.499, 11.025, 22.138], [2.493, 9.973, 18.429], [9.562, 1.032, 16.823], [3.329, 4.794, 14.479], [2.501, 7.248, 20.75], [6.001, 11.028, 22.137], [9.501, 9.777, 20.551], [7.576, 0.619, 18.442], [5.993, 4.79, 18.347], [7.737, 8.59, 18.83], [0.748, 3.115, 21.041], [7.751, 3.117, 21.039], [2.498, 11.024, 22.137], [7.754, 4.482, 22.516], [9.449, 3.475, 16.993], [0.718, 0.646, 14.632], [2.498, 5.777, 22.142], [6.003, 1.999, 20.747], [0.783, 3.462, 18.878], [4.251, 6.924, 22.568], [7.752, 9.731, 22.508], [7.659, 7.22, 17.092], [2.498, 9.776, 20.55], [2.384, 1.076, 17.038], [2.133, 9.098, 16.604], [3.347, 2.151, 14.97], [7.624, 2.079, 12.452], [9.22, 10.25, 15.238], [4.66, 10.682, 15.854], [2.388, 6.517, 14.51], [0.808, 6.016, 18.686], [6.39, 5.826, 16.679], [4.366, 5.907, 18.621], [2.628, 10.592, 15.242]]}, "run_times": ["melt and quench of 2 cells with the learned potential PET-MAD, 64 runs (154 atoms): 1,883 to 4,346 s each on 4 vCPUs (AMD EPYC, Intel Xeon).", "r²SCAN relaxation, 128 runs (154 atoms): 101 to 874 s each on 16 vCPUs (AMD EPYC, Intel Xeon).", "HSE06 single point, 4 runs (154 atoms): 328 to 434 s each on 16 vCPUs (AMD EPYC)."]}